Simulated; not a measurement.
{"formula": "La2Pd3Al4Sn", "space_group": "P-4m2", "property": "electric field gradients and quadrupole couplings", "method": {"name": "r²SCAN", "program": "our DFT code", "known_error": "In our tests on 74 crystals, 83 quadrupole couplings of various elements lay typically 10% from the measured ones, and within 25% four times in five, though small ones can be far off."}, "notes": ["The gradients are for atoms at rest. Vzz is the tensor's principal value of largest size. A coupling is the size of eQVzz/h, for the isotope's tabulated quadrupole moment Q (Stone, IAEA, INDC(NDS)-0833, 2021). A site's number counts its element's sites in the structure's order.", "Spin–orbit coupling is left out, which can move the gradients at and beside Sn. In our tests it moved some heavy elements' by next to nothing, and Bi's in Bi₂Se₃ by over half."], "caution": "Some of these results are doubtful; see the notes after them.", "values": {"sites": {"La": {"Vzz_1e21_V_per_m2": 6.76, "asymmetry": 0.7, "isotope": "139La", "quadrupole_coupling_size_MHz": 33.7, "highest_NQR_line_MHz": 6.84}, "Pd1": {"Vzz_1e21_V_per_m2": -4.62, "asymmetry": 0.0, "isotope": "105Pd", "quadrupole_coupling_size_MHz": 73.7, "highest_NQR_line_MHz": 22.1}, "Pd2": {"Vzz_1e21_V_per_m2": -0.85, "asymmetry": 0.42, "isotope": "105Pd", "quadrupole_coupling_size_MHz": 13.6, "highest_NQR_line_MHz": 3.94}, "Al1": {"Vzz_1e21_V_per_m2": -0.22, "asymmetry": 0.0, "Vzz_axis": "along c", "isotope": "27Al", "quadrupole_coupling_size_MHz": 0.762, "highest_NQR_line_MHz": 0.229}, "Al2": {"Vzz_1e21_V_per_m2": 0.11, "asymmetry": 0.0, "Vzz_axis": "along c", "isotope": "27Al", "quadrupole_coupling_size_MHz": 0.398, "highest_NQR_line_MHz": 0.119}, "Al3": {"Vzz_1e21_V_per_m2": 1.02, "asymmetry": 0.56, "Vzz_axis": "at right angles to c", "isotope": "27Al", "quadrupole_coupling_size_MHz": 3.63, "highest_NQR_line_MHz": 1.03}, "Sn": {"Vzz_1e21_V_per_m2": -13.3, "asymmetry": 0.0}}}, "structure": {"cell": {"a": 4.39, "c": 10.694}, "sites": [["La", "2g", 0, 0.5, 0.2582], ["Pd", "1a", 0, 0, 0], ["Pd", "2g", 0, 0.5, 0.621], ["Al", "1c", 0.5, 0.5, 0.5], ["Al", "1d", 0, 0, 0.5], ["Al", "2g", 0, 0.5, 0.8513], ["Sn", "1b", 0.5, 0.5, 0]], "relaxed_in": "r²SCAN", "starting_structure": "a calculated one from the Alexandria database"}, "ground_state": {"method": "r²SCAN", "program": "our DFT code", "energy_above_hull_meV_per_atom": 87, "magnetic_order": "none"}, "notes_on_the_results": {"notes": ["At Al2, a coarser mesh of k-points changes the gradient by 9%.", "By Löwdin's projections, Al1's p orbital along the axis of Vzz holds 0.78 electrons, and the two across it 0.73 each on average; Al2's p orbital along the axis of Vzz holds 0.75 electrons, and the two across it 0.74 each on average; Al3's p orbital along the axis of Vzz holds 0.69 electrons, and the two across it 0.78 each on average. These counts move charge from anions to cations, so they compare only between sites with like neighbours, and to about 0.03 electron. In our tests an imbalance of under 0.2 electron followed the gradient poorly.", "The gradient at Pd1 and Pd2 is what is left of large parts that cancel. In our repeats of gradients over 0.3 × 10²¹ V/m² that passed our other checks, our DFT code's and VASP's sizes differed by over a quarter at 3 of 36 sites of Pd and 12 of 55 of Pt.", "At La, Pd1, Pd2 and Sn, a coarser mesh of k-points may change the gradient by up to a quarter, or by 0.04 × 10²¹ V/m² where it is small."]}, "run_times": {"this_property": ["Our DFT code, r²SCAN single point with electric field gradients, 2 runs (10 atoms): 13 s (968 k-points) and 24 s (1,960 k-points) on 16 vCPUs (AMD EPYC).", "Our DFT code, r²SCAN single point (10 atoms, 432 k-points): 30 s on 4 vCPUs (AMD EPYC).", "Together these used 12 vCPU-minutes."]}}